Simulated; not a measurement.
{"formula": "Sr2SmSbO6", "space_group": "P2_1/c", "property": "Raman spectrum", "method": {"name": "harmonic modes at Γ, from force constants, Born charges and Raman tensors by perturbation theory in r²SCAN, with Placzek's formula for a powder's areas at 532 nm and 300 K, off resonance", "program": "Our DFT code, with our own scripts for the modes, their symmetries and their areas", "known_error": "In our tests on 40 insulators, half of 110 measured Raman lines were met within 1.4%, and nine in ten within 7%; the line of largest area was the one that is measured strongest in 8 of 10 crystals (whose spectra we took from memory), and no efficiency was set against a measured one."}, "notes": ["Strongest means of largest area. Widths aren't calculated, and a narrow line may stand taller.", "Only a few kinds of bond are examined in naming a mode's motion, so it may also stretch others.", "Our tests of these vibrations against measurement had no crystal with a partly filled 4f shell in the core.", "The values leave out spin–orbit coupling.", "The remaining notes are on the crystal's structure and ground state.", "Sm is calculated as trivalent, with its 4f electrons held in the core, so their moment and levels are left out. Its PAW file is pslibrary's, regenerated with an added f projector that was set by agreement with VASP.", "Sm's empty 4f level may really lie below the conduction band, and narrow the gap.", "The gap in r²SCAN is usually too narrow, unless a real 4f level lies inside it.", "The ground state's values with spin–orbit coupling are our DFT code's without it, plus the changes that VASP finds in r²SCAN, since our DFT code can't add it with our PAW files that hold 4f electrons in the core."], "caution": "The crystal's structure or ground state is in some doubt; see the notes after the results.", "values": {"lines_allowed_by_symmetry": 24, "strongest_line_cm-1": 729, "strongest_line_percent_of_area": 35, "strongest_line_efficiency_1e-9_per_cm_per_sr": 100, "total_efficiency_1e-9_per_cm_per_sr": 300, "lines": [{"frequency_cm-1": 105, "symmetry": "Ag", "area_percent_of_strongest": 1, "kinetic_energy_and_motion": "Sr 84%, O 16%"}, {"frequency_cm-1": 112, "symmetry": "Ag", "area_percent_of_strongest": "<1", "kinetic_energy_and_motion": "Sr 58%, O 42%"}, {"frequency_cm-1": 114, "symmetry": "Bg", "area_percent_of_strongest": "<1", "kinetic_energy_and_motion": "Sr 91%"}, {"frequency_cm-1": 123, "symmetry": "Ag", "area_percent_of_strongest": 2, "kinetic_energy_and_motion": "Sr 91%"}, {"frequency_cm-1": 140, "symmetry": "Bg", "area_percent_of_strongest": 3, "kinetic_energy_and_motion": "Sr 92%"}, {"frequency_cm-1": 145, "symmetry": "Bg", "area_percent_of_strongest": 5, "kinetic_energy_and_motion": "Sr 61%, O 39%"}, {"frequency_cm-1": 153, "symmetry": "Bg", "area_percent_of_strongest": 7, "kinetic_energy_and_motion": "O 59%, Sr 41%; turns SbO₆ groups"}, {"frequency_cm-1": 169, "symmetry": "Bg", "area_percent_of_strongest": 13, "kinetic_energy_and_motion": "O 99%; turns SbO₆ groups"}, {"frequency_cm-1": 175, "symmetry": "Ag", "area_percent_of_strongest": 15, "kinetic_energy_and_motion": "Sr 54%, O 46%"}, {"frequency_cm-1": 207, "symmetry": "Ag", "area_percent_of_strongest": 6, "kinetic_energy_and_motion": "O 91%; turns SbO₆ groups"}, {"frequency_cm-1": 256, "symmetry": "Bg", "area_percent_of_strongest": 3, "kinetic_energy_and_motion": "O 89%; turns SbO₆ groups"}, {"frequency_cm-1": 257, "symmetry": "Ag", "area_percent_of_strongest": 14, "kinetic_energy_and_motion": "O 97%; turns SbO₆ groups"}, {"frequency_cm-1": 342, "symmetry": "Ag", "area_percent_of_strongest": 3, "kinetic_energy_and_motion": "O 99%; bends SbO₆ groups"}, {"frequency_cm-1": 367, "symmetry": "Bg", "area_percent_of_strongest": 1, "kinetic_energy_and_motion": "O 98%; bends SbO₆ groups"}, {"frequency_cm-1": 394, "symmetry": "Bg", "area_percent_of_strongest": 7, "kinetic_energy_and_motion": "O 99%; bends SbO₆ groups"}, {"frequency_cm-1": 402, "symmetry": "Ag", "area_percent_of_strongest": 4, "kinetic_energy_and_motion": "O 100%; bends SbO₆ groups"}, {"frequency_cm-1": 405, "symmetry": "Ag", "area_percent_of_strongest": 23, "kinetic_energy_and_motion": "O 100%; bends SbO₆ groups"}, {"frequency_cm-1": 434, "symmetry": "Bg", "area_percent_of_strongest": 10, "kinetic_energy_and_motion": "O 100%; bends SbO₆ groups"}, {"frequency_cm-1": 556, "symmetry": "Ag", "area_percent_of_strongest": 19, "kinetic_energy_and_motion": "O 100%; stretches Sb–O antisymmetrically"}, {"frequency_cm-1": 561, "symmetry": "Bg", "area_percent_of_strongest": 31, "kinetic_energy_and_motion": "O 100%; stretches Sb–O antisymmetrically"}, {"frequency_cm-1": 563, "symmetry": "Ag", "area_percent_of_strongest": 15, "kinetic_energy_and_motion": "O 100%; stretches Sb–O antisymmetrically"}, {"frequency_cm-1": 681, "symmetry": "Bg", "area_percent_of_strongest": "<1", "kinetic_energy_and_motion": "O 99%; stretches Sb–O antisymmetrically"}, {"frequency_cm-1": 718, "symmetry": "Bg", "area_percent_of_strongest": "<1", "kinetic_energy_and_motion": "O 100%; stretches Sb–O symmetrically"}, {"frequency_cm-1": 729, "symmetry": "Ag", "area_percent_of_strongest": 100, "kinetic_energy_and_motion": "O 100%; stretches Sb–O symmetrically"}], "optical_modes_by_where_symmetry_allows_them": {"Raman": "12Ag + 12Bg", "infrared": "17Au + 16Bu"}, "mean_electronic_permittivity": 3.76}, "structure": {"cell": {"a": 5.859, "b": 5.948, "c": 10.159, "beta": 124.89}, "sites": [["Sr", "4e", 0.2602, 0.0388, 0.7503], ["Sm", "2a", 0, 0, 0], ["Sb", "2d", 0.5, 0, 0.5], ["O", "4e", 0.1845, 0.0268, 0.2691], ["O", "4e", 0.2714, 0.6933, 0.0429], ["O", "4e", 0.3582, 0.2276, 0.0473]], "relaxed_in": "r²SCAN", "starting_structure": "a calculated one from the Materials Project"}, "ground_state": {"method": "r²SCAN", "program": "our DFT code", "energy_above_hull_meV_per_atom": 0, "magnetic_order_without_4f_moments": "none"}, "notes_on_the_results": {"notes": ["In the vibration at 729 cm⁻¹, with the largest move of an atom taken as 0.1 Å, the first-order changes of length include +0.09 to +0.10 Å for Sb–O (1.99 to 2.00 Å long), −0.10 to −0.09 Å for Sm–O (2.29 to 2.31 Å long) and −0.03 to 0.00 Å for Sr–O (2.53 to 2.97 Å long, and changing most at 2.55).", "For the three strongest lines, the sites with at least 15% of the kinetic energy are: O2 (36%), O1 (33%) and O3 (31%) in the Ag line at 729 cm⁻¹; O3 (55%) and O2 (45%) in the Bg line at 561 cm⁻¹; O1 (53%), O2 (28%) and O3 (18%) in the Ag line at 405 cm⁻¹. An element's sites are numbered in the structure's order.", "A separate calculation of its harmonic spectrum, by frozen waves, found no imaginary mode at its own wavevectors.", "The remaining notes are on the crystal's structure and ground state.", "Learned potentials relaxed some other structures of this formula and put them higher, and DFT didn't calculate them, so one may still be lower."]}, "run_times": {"this_property": ["Our DFT code, r²SCAN DFPT Γ-point phonons, permittivity and Born charges with their ground state (20 atoms, 36 k-points, 144-point k-mesh for the field's response in a reduced basis): 7.5 min on 16 vCPUs (AMD EPYC).", "Our DFT code, r²SCAN DFPT Raman tensors and χ⁽²⁾ with their ground state (20 atoms, 18 k-points, 144-point k-mesh for the field's response in a reduced basis): 22 min on 16 vCPUs (Intel Xeon).", "Together these used 7.9 vCPU-hours."]}}